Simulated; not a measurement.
{"series": "Cl, at the vacancy that S7 leaves in a stack of amorphous HfO₂ on monolayer MoS₂, and in stacks of the same bonding, by the sheet's metal", "what_changes": "the sheet's metal", "about": "These values are gathered from the members' own records, and the series may have further members that aren't given here. A pair of members is compared in the methods that have both. The methods disagree on it if two put it in opposite orders, each by more than any stated margin, and it's otherwise too close to tell if one is within that margin. Signs are counted likewise. A percentage is null where the mean size is within the margin. Agreement between methods doesn't show that they're right.", "quantities": [{"quantity": "the binding energy against the free atoms or radicals, in eV, with the Fermi level at mid-gap in the material that each member names", "methods_and_checks": [{"for": ["Mo: a vacancy of S, with monolayer MoS₂"], "about": "Plane-wave PAW DFT, with waves that fade out about a cutoff of 510 eV and end at 561, the one k-point (¼, ¼, ¼) and 0.01 eV of Gaussian smearing. The meta-GGA r²SCAN and the screened hybrid HSE06 each relaxed all the atoms, at a fixed lattice. In this stack r²SCAN has rVV10 and HSE06 has D3(BJ), and the others have no dispersion. In the model that corrects for periodic images, the sheet has its bulk crystal's permittivities over one layer's spacing, and a further 0.6 Å of vacuum, with smoothed edges, parts it from the insulator on each side. That width was fitted to the far atoms' potentials in 58 charged states of such stacks with glasses, and in five with h-BN. The learned potential PET-MAD proposed the forms. Each defect is in its lowest held charge, and a group such as OH is whole unless a note says otherwise. A layer's band edges are calculated apart, in the same functional on a k-mesh, and lined up by the potential at its inner atoms. They are the bulk material's, and lack a thin layer's confinement, though a monolayer's are those of the lone sheet. A crystal's have r²SCAN's shift from spin–orbit coupling, which nothing else has, and a glass's lie in the tails of its bands. Against 10 measured activation energies of H₂'s reaction with dangling bonds and of the H's loss, with zero-point terms, HSE06 was 0.35 eV off on average (16% of their size). That missed our marks, but beat predicting no change between like cases. The others' mean misses were: HISS 0.36 eV (17%), r²SCAN 0.39 eV (18%). At the Si and Ge of a channel, its barriers counted from H₂ in the gas were on average 0.33 eV too low (21%), and its energies to free an H atom 0.48 eV too high (18%). Some of the measured barriers count from H₂ dissolved in the oxide, which could move that first error by 0.1 eV (6%) either way. Those are all in Si, SiGe, SiC or SiO₂, and no other material's, passivant's or step's energy was checked. r²SCAN's anharmonic X–H stretches were on average 2.6% from 12 measured ones, some of them on free surfaces. That failed our check, as it did no better between like cases than predicting no change. Against 10 measured levels of dangling bonds at Si and SiC under SiO₂, HSE06 was 0.58 eV off on average (28% of the gap). That failed our check, as it did no better between like cases than predicting no change. On Si its +1/0 levels were on average 0.31 eV too low (28%), and its 0/−1 levels 0.13 eV too high (12%). On SiC those of a C adatom over a second-layer C, which may not be the measured centre, were 2.01 eV too high (62%). Against 46 measured levels of main-group defects in bulk crystals, placed in the middle of such stacks' channels, HSE06 gave a value for 43, and was 0.13 eV off on average (7% of the gap). That missed our marks, but beat predicting no change between like cases. Against 24 measured levels of transition metals placed likewise, HSE06 was 0.18 eV off on average (13% of the gap). That passed our check. Against 9 measured levels in insulators, which are less surely assigned, HSE06 gave a value for 7, and was 0.54 eV off on average (8% of the insulator's calculated gap), mostly too low. That missed our marks, but beat predicting no change between like cases. Against 36 measured valence offsets at insulators, HSE06 was 0.73 eV off on average (36% of their size), mostly too low. That missed our marks, but beat predicting no change between like cases. HSE06's isotropic hyperfine couplings were a median of 22% from 9 measured ones. That missed our marks, but beat predicting no change between like cases."}, {"for": ["W: a vacancy of S, with monolayer WS₂"], "about": "Plane-wave PAW DFT, with waves that fade out about a cutoff of 510 eV and end at 561, the one k-point (¼, ¼, ¼) and 0.01 eV of Gaussian smearing. The meta-GGA r²SCAN and the screened hybrid HSE06 each relaxed all the atoms, at a fixed lattice. In this stack r²SCAN has rVV10 and HSE06 has D3(BJ), and the others have no dispersion. In the model that corrects for periodic images, the sheet has its bulk crystal's permittivities over one layer's spacing, and a further 0.6 Å of vacuum, with smoothed edges, parts it from the insulator on each side. That width was fitted to the far atoms' potentials in 58 charged states of such stacks with glasses, and in five with h-BN. The learned potential PET-MAD proposed the forms. Each defect is in its lowest held charge, and a group such as OH is whole unless a note says otherwise. A layer's band edges are calculated apart, in the same functional on a k-mesh, and lined up by the potential at its inner atoms. They are the bulk material's, and lack a thin layer's confinement, though a monolayer's are those of the lone sheet. A crystal's have r²SCAN's shift from spin–orbit coupling, which nothing else has, and a glass's lie in the tails of its bands. Against 10 measured activation energies of H₂'s reaction with dangling bonds and of the H's loss, with zero-point terms, HSE06 was 0.35 eV off on average (16% of their size). That missed our marks, but beat predicting no change between like cases. The others' mean misses were: HISS 0.36 eV (17%), r²SCAN 0.39 eV (18%). At the Si and Ge of a channel, its barriers counted from H₂ in the gas were on average 0.33 eV too low (21%), and its energies to free an H atom 0.48 eV too high (18%). Some of the measured barriers count from H₂ dissolved in the oxide, which could move that first error by 0.1 eV (6%) either way. Those are all in Si, SiGe, SiC or SiO₂, and no other material's, passivant's or step's energy was checked. r²SCAN's anharmonic X–H stretches were on average 2.6% from 12 measured ones, some of them on free surfaces. That failed our check, as it did no better between like cases than predicting no change. Against 10 measured levels of dangling bonds at Si and SiC under SiO₂, HSE06 was 0.58 eV off on average (28% of the gap). That failed our check, as it did no better between like cases than predicting no change. On Si its +1/0 levels were on average 0.31 eV too low (28%), and its 0/−1 levels 0.13 eV too high (12%). On SiC those of a C adatom over a second-layer C, which may not be the measured centre, were 2.01 eV too high (62%). Against 46 measured levels of main-group defects in bulk crystals, placed in the middle of such stacks' channels, HSE06 gave a value for 43, and was 0.13 eV off on average (7% of the gap). That missed our marks, but beat predicting no change between like cases. Against 24 measured levels of transition metals placed likewise, HSE06 was 0.18 eV off on average (13% of the gap). That passed our check. Against 9 measured levels in insulators, which are less surely assigned, HSE06 gave a value for 7, and was 0.54 eV off on average (8% of the insulator's calculated gap), mostly too low. That missed our marks, but beat predicting no change between like cases. Against 36 measured valence offsets at insulators, HSE06 was 0.73 eV off on average (36% of their size), mostly too low. That missed our marks, but beat predicting no change between like cases. HSE06's isotropic hyperfine couplings were a median of 22% from 9 measured ones. That missed our marks, but beat predicting no change between like cases."}], "members": [{"member": "Mo: a vacancy of S, with monolayer MoS₂", "note": "At mid-gap HSE06 has the charge 0 when bare, and +1 with the passivant. Bare: In r²SCAN charge −1 lies 0.12 eV lower, by its relaxation alone, once the defect has moved to a site nearby, which isn't counted here. With the passivant: In r²SCAN charge −3 lies 1.51 eV lower, by its relaxation alone, once the defect has moved to a site nearby, which isn't counted here.", "HSE06": 4.33, "HISS": 3.74, "r²SCAN": 4.02}, {"member": "W: a vacancy of S, with monolayer WS₂", "note": "At mid-gap HSE06 has the charge 0 when bare, and +1 with the passivant. With the passivant: In r²SCAN charge −2 lies 1.49 eV lower, by its relaxation alone, once the defect has moved to a site nearby, which isn't counted here. With the passivant: In r²SCAN charge −3 lies 1.80 eV lower, by its relaxation alone, once the defect has moved to a site nearby, which isn't counted here.", "HSE06": 3.93, "HISS": 3.29, "r²SCAN": 3.68}], "agreement": {"margin": 0.05, "all methods": {"on_each_member's_sign": {"agree": 2, "disagree": 0}, "on_each_pair's_order": {"agree": 1, "disagree": 0}}, "HISS against HSE06": {"on_each_member's_sign": {"agree": 2, "disagree": 0}, "on_each_pair's_order": {"agree": 1, "disagree": 0}, "mean_difference": -0.615, "mean_absolute_difference_as_percent_of_the_mean_size": 14.9, "mean_absolute_difference_in_changes_between_members_as_percent_of_their_mean_size": 12.5}, "r²SCAN against HSE06": {"on_each_member's_sign": {"agree": 2, "disagree": 0}, "on_each_pair's_order": {"agree": 1, "disagree": 0}, "mean_difference": -0.28, "mean_absolute_difference_as_percent_of_the_mean_size": 6.8, "mean_absolute_difference_in_changes_between_members_as_percent_of_their_mean_size": 15.0}}}, {"quantity": "the energy that passivation takes up, in eV, with atoms exchanged with their elements and the Fermi level at mid-gap in the material that each member names", "methods_and_checks": [{"for": ["Mo: a vacancy of S, with monolayer MoS₂"], "about": "Plane-wave PAW DFT, with waves that fade out about a cutoff of 510 eV and end at 561, the one k-point (¼, ¼, ¼) and 0.01 eV of Gaussian smearing. The meta-GGA r²SCAN and the screened hybrid HSE06 each relaxed all the atoms, at a fixed lattice. In this stack r²SCAN has rVV10 and HSE06 has D3(BJ), and the others have no dispersion. In the model that corrects for periodic images, the sheet has its bulk crystal's permittivities over one layer's spacing, and a further 0.6 Å of vacuum, with smoothed edges, parts it from the insulator on each side. That width was fitted to the far atoms' potentials in 58 charged states of such stacks with glasses, and in five with h-BN. The learned potential PET-MAD proposed the forms. Each defect is in its lowest held charge, and a group such as OH is whole unless a note says otherwise. A layer's band edges are calculated apart, in the same functional on a k-mesh, and lined up by the potential at its inner atoms. They are the bulk material's, and lack a thin layer's confinement, though a monolayer's are those of the lone sheet. A crystal's have r²SCAN's shift from spin–orbit coupling, which nothing else has, and a glass's lie in the tails of its bands. Against 10 measured activation energies of H₂'s reaction with dangling bonds and of the H's loss, with zero-point terms, HSE06 was 0.35 eV off on average (16% of their size). That missed our marks, but beat predicting no change between like cases. The others' mean misses were: HISS 0.36 eV (17%), r²SCAN 0.39 eV (18%). At the Si and Ge of a channel, its barriers counted from H₂ in the gas were on average 0.33 eV too low (21%), and its energies to free an H atom 0.48 eV too high (18%). Some of the measured barriers count from H₂ dissolved in the oxide, which could move that first error by 0.1 eV (6%) either way. Those are all in Si, SiGe, SiC or SiO₂, and no other material's, passivant's or step's energy was checked. r²SCAN's anharmonic X–H stretches were on average 2.6% from 12 measured ones, some of them on free surfaces. That failed our check, as it did no better between like cases than predicting no change. Against 10 measured levels of dangling bonds at Si and SiC under SiO₂, HSE06 was 0.58 eV off on average (28% of the gap). That failed our check, as it did no better between like cases than predicting no change. On Si its +1/0 levels were on average 0.31 eV too low (28%), and its 0/−1 levels 0.13 eV too high (12%). On SiC those of a C adatom over a second-layer C, which may not be the measured centre, were 2.01 eV too high (62%). Against 46 measured levels of main-group defects in bulk crystals, placed in the middle of such stacks' channels, HSE06 gave a value for 43, and was 0.13 eV off on average (7% of the gap). That missed our marks, but beat predicting no change between like cases. Against 24 measured levels of transition metals placed likewise, HSE06 was 0.18 eV off on average (13% of the gap). That passed our check. Against 9 measured levels in insulators, which are less surely assigned, HSE06 gave a value for 7, and was 0.54 eV off on average (8% of the insulator's calculated gap), mostly too low. That missed our marks, but beat predicting no change between like cases. Against 36 measured valence offsets at insulators, HSE06 was 0.73 eV off on average (36% of their size), mostly too low. That missed our marks, but beat predicting no change between like cases. HSE06's isotropic hyperfine couplings were a median of 22% from 9 measured ones. That missed our marks, but beat predicting no change between like cases."}, {"for": ["W: a vacancy of S, with monolayer WS₂"], "about": "Plane-wave PAW DFT, with waves that fade out about a cutoff of 510 eV and end at 561, the one k-point (¼, ¼, ¼) and 0.01 eV of Gaussian smearing. The meta-GGA r²SCAN and the screened hybrid HSE06 each relaxed all the atoms, at a fixed lattice. In this stack r²SCAN has rVV10 and HSE06 has D3(BJ), and the others have no dispersion. In the model that corrects for periodic images, the sheet has its bulk crystal's permittivities over one layer's spacing, and a further 0.6 Å of vacuum, with smoothed edges, parts it from the insulator on each side. That width was fitted to the far atoms' potentials in 58 charged states of such stacks with glasses, and in five with h-BN. The learned potential PET-MAD proposed the forms. Each defect is in its lowest held charge, and a group such as OH is whole unless a note says otherwise. A layer's band edges are calculated apart, in the same functional on a k-mesh, and lined up by the potential at its inner atoms. They are the bulk material's, and lack a thin layer's confinement, though a monolayer's are those of the lone sheet. A crystal's have r²SCAN's shift from spin–orbit coupling, which nothing else has, and a glass's lie in the tails of its bands. Against 10 measured activation energies of H₂'s reaction with dangling bonds and of the H's loss, with zero-point terms, HSE06 was 0.35 eV off on average (16% of their size). That missed our marks, but beat predicting no change between like cases. The others' mean misses were: HISS 0.36 eV (17%), r²SCAN 0.39 eV (18%). At the Si and Ge of a channel, its barriers counted from H₂ in the gas were on average 0.33 eV too low (21%), and its energies to free an H atom 0.48 eV too high (18%). Some of the measured barriers count from H₂ dissolved in the oxide, which could move that first error by 0.1 eV (6%) either way. Those are all in Si, SiGe, SiC or SiO₂, and no other material's, passivant's or step's energy was checked. r²SCAN's anharmonic X–H stretches were on average 2.6% from 12 measured ones, some of them on free surfaces. That failed our check, as it did no better between like cases than predicting no change. Against 10 measured levels of dangling bonds at Si and SiC under SiO₂, HSE06 was 0.58 eV off on average (28% of the gap). That failed our check, as it did no better between like cases than predicting no change. On Si its +1/0 levels were on average 0.31 eV too low (28%), and its 0/−1 levels 0.13 eV too high (12%). On SiC those of a C adatom over a second-layer C, which may not be the measured centre, were 2.01 eV too high (62%). Against 46 measured levels of main-group defects in bulk crystals, placed in the middle of such stacks' channels, HSE06 gave a value for 43, and was 0.13 eV off on average (7% of the gap). That missed our marks, but beat predicting no change between like cases. Against 24 measured levels of transition metals placed likewise, HSE06 was 0.18 eV off on average (13% of the gap). That passed our check. Against 9 measured levels in insulators, which are less surely assigned, HSE06 gave a value for 7, and was 0.54 eV off on average (8% of the insulator's calculated gap), mostly too low. That missed our marks, but beat predicting no change between like cases. Against 36 measured valence offsets at insulators, HSE06 was 0.73 eV off on average (36% of their size), mostly too low. That missed our marks, but beat predicting no change between like cases. HSE06's isotropic hyperfine couplings were a median of 22% from 9 measured ones. That missed our marks, but beat predicting no change between like cases."}], "members": [{"member": "Mo: a vacancy of S, with monolayer MoS₂", "note": "At mid-gap HSE06 has the charge 0 when bare, and +1 with the passivant. Bare: In r²SCAN charge −1 lies 0.12 eV lower, by its relaxation alone, once the defect has moved to a site nearby, which isn't counted here. With the passivant: In r²SCAN charge −3 lies 1.51 eV lower, by its relaxation alone, once the defect has moved to a site nearby, which isn't counted here.", "HSE06": -3.02, "HISS": -2.53, "r²SCAN": -2.71}, {"member": "W: a vacancy of S, with monolayer WS₂", "note": "At mid-gap HSE06 has the charge 0 when bare, and +1 with the passivant. With the passivant: In r²SCAN charge −2 lies 1.49 eV lower, by its relaxation alone, once the defect has moved to a site nearby, which isn't counted here. With the passivant: In r²SCAN charge −3 lies 1.80 eV lower, by its relaxation alone, once the defect has moved to a site nearby, which isn't counted here.", "HSE06": -2.62, "HISS": -2.08, "r²SCAN": -2.37}], "agreement": {"margin": 0.05, "all methods": {"on_each_member's_sign": {"agree": 2, "disagree": 0}, "on_each_pair's_order": {"agree": 1, "disagree": 0}}, "HISS against HSE06": {"on_each_member's_sign": {"agree": 2, "disagree": 0}, "on_each_pair's_order": {"agree": 1, "disagree": 0}, "mean_difference": 0.515, "mean_absolute_difference_as_percent_of_the_mean_size": 18.3, "mean_absolute_difference_in_changes_between_members_as_percent_of_their_mean_size": 12.5}, "r²SCAN against HSE06": {"on_each_member's_sign": {"agree": 2, "disagree": 0}, "on_each_pair's_order": {"agree": 1, "disagree": 0}, "mean_difference": 0.28, "mean_absolute_difference_as_percent_of_the_mean_size": 9.9, "mean_absolute_difference_in_changes_between_members_as_percent_of_their_mean_size": 15.0}}}, {"quantity": "the level +1/0 with the passivant, in eV over the valence edge of the material that each member names", "methods_and_checks": [{"for": ["Mo: a vacancy of S, with monolayer MoS₂"], "about": "Plane-wave PAW DFT, with waves that fade out about a cutoff of 510 eV and end at 561, the one k-point (¼, ¼, ¼) and 0.01 eV of Gaussian smearing. The meta-GGA r²SCAN and the screened hybrid HSE06 each relaxed all the atoms, at a fixed lattice. In this stack r²SCAN has rVV10 and HSE06 has D3(BJ), and the others have no dispersion. In the model that corrects for periodic images, the sheet has its bulk crystal's permittivities over one layer's spacing, and a further 0.6 Å of vacuum, with smoothed edges, parts it from the insulator on each side. That width was fitted to the far atoms' potentials in 58 charged states of such stacks with glasses, and in five with h-BN. The learned potential PET-MAD proposed the forms. Each defect is in its lowest held charge, and a group such as OH is whole unless a note says otherwise. A layer's band edges are calculated apart, in the same functional on a k-mesh, and lined up by the potential at its inner atoms. They are the bulk material's, and lack a thin layer's confinement, though a monolayer's are those of the lone sheet. A crystal's have r²SCAN's shift from spin–orbit coupling, which nothing else has, and a glass's lie in the tails of its bands. Against 10 measured activation energies of H₂'s reaction with dangling bonds and of the H's loss, with zero-point terms, HSE06 was 0.35 eV off on average (16% of their size). That missed our marks, but beat predicting no change between like cases. The others' mean misses were: HISS 0.36 eV (17%), r²SCAN 0.39 eV (18%). At the Si and Ge of a channel, its barriers counted from H₂ in the gas were on average 0.33 eV too low (21%), and its energies to free an H atom 0.48 eV too high (18%). Some of the measured barriers count from H₂ dissolved in the oxide, which could move that first error by 0.1 eV (6%) either way. Those are all in Si, SiGe, SiC or SiO₂, and no other material's, passivant's or step's energy was checked. r²SCAN's anharmonic X–H stretches were on average 2.6% from 12 measured ones, some of them on free surfaces. That failed our check, as it did no better between like cases than predicting no change. Against 10 measured levels of dangling bonds at Si and SiC under SiO₂, HSE06 was 0.58 eV off on average (28% of the gap). That failed our check, as it did no better between like cases than predicting no change. On Si its +1/0 levels were on average 0.31 eV too low (28%), and its 0/−1 levels 0.13 eV too high (12%). On SiC those of a C adatom over a second-layer C, which may not be the measured centre, were 2.01 eV too high (62%). Against 46 measured levels of main-group defects in bulk crystals, placed in the middle of such stacks' channels, HSE06 gave a value for 43, and was 0.13 eV off on average (7% of the gap). That missed our marks, but beat predicting no change between like cases. Against 24 measured levels of transition metals placed likewise, HSE06 was 0.18 eV off on average (13% of the gap). That passed our check. Against 9 measured levels in insulators, which are less surely assigned, HSE06 gave a value for 7, and was 0.54 eV off on average (8% of the insulator's calculated gap), mostly too low. That missed our marks, but beat predicting no change between like cases. Against 36 measured valence offsets at insulators, HSE06 was 0.73 eV off on average (36% of their size), mostly too low. That missed our marks, but beat predicting no change between like cases. HSE06's isotropic hyperfine couplings were a median of 22% from 9 measured ones. That missed our marks, but beat predicting no change between like cases."}, {"for": ["W: a vacancy of S, with monolayer WS₂"], "about": "Plane-wave PAW DFT, with waves that fade out about a cutoff of 510 eV and end at 561, the one k-point (¼, ¼, ¼) and 0.01 eV of Gaussian smearing. The meta-GGA r²SCAN and the screened hybrid HSE06 each relaxed all the atoms, at a fixed lattice. In this stack r²SCAN has rVV10 and HSE06 has D3(BJ), and the others have no dispersion. In the model that corrects for periodic images, the sheet has its bulk crystal's permittivities over one layer's spacing, and a further 0.6 Å of vacuum, with smoothed edges, parts it from the insulator on each side. That width was fitted to the far atoms' potentials in 58 charged states of such stacks with glasses, and in five with h-BN. The learned potential PET-MAD proposed the forms. Each defect is in its lowest held charge, and a group such as OH is whole unless a note says otherwise. A layer's band edges are calculated apart, in the same functional on a k-mesh, and lined up by the potential at its inner atoms. They are the bulk material's, and lack a thin layer's confinement, though a monolayer's are those of the lone sheet. A crystal's have r²SCAN's shift from spin–orbit coupling, which nothing else has, and a glass's lie in the tails of its bands. Against 10 measured activation energies of H₂'s reaction with dangling bonds and of the H's loss, with zero-point terms, HSE06 was 0.35 eV off on average (16% of their size). That missed our marks, but beat predicting no change between like cases. The others' mean misses were: HISS 0.36 eV (17%), r²SCAN 0.39 eV (18%). At the Si and Ge of a channel, its barriers counted from H₂ in the gas were on average 0.33 eV too low (21%), and its energies to free an H atom 0.48 eV too high (18%). Some of the measured barriers count from H₂ dissolved in the oxide, which could move that first error by 0.1 eV (6%) either way. Those are all in Si, SiGe, SiC or SiO₂, and no other material's, passivant's or step's energy was checked. r²SCAN's anharmonic X–H stretches were on average 2.6% from 12 measured ones, some of them on free surfaces. That failed our check, as it did no better between like cases than predicting no change. Against 10 measured levels of dangling bonds at Si and SiC under SiO₂, HSE06 was 0.58 eV off on average (28% of the gap). That failed our check, as it did no better between like cases than predicting no change. On Si its +1/0 levels were on average 0.31 eV too low (28%), and its 0/−1 levels 0.13 eV too high (12%). On SiC those of a C adatom over a second-layer C, which may not be the measured centre, were 2.01 eV too high (62%). Against 46 measured levels of main-group defects in bulk crystals, placed in the middle of such stacks' channels, HSE06 gave a value for 43, and was 0.13 eV off on average (7% of the gap). That missed our marks, but beat predicting no change between like cases. Against 24 measured levels of transition metals placed likewise, HSE06 was 0.18 eV off on average (13% of the gap). That passed our check. Against 9 measured levels in insulators, which are less surely assigned, HSE06 gave a value for 7, and was 0.54 eV off on average (8% of the insulator's calculated gap), mostly too low. That missed our marks, but beat predicting no change between like cases. Against 36 measured valence offsets at insulators, HSE06 was 0.73 eV off on average (36% of their size), mostly too low. That missed our marks, but beat predicting no change between like cases. HSE06's isotropic hyperfine couplings were a median of 22% from 9 measured ones. That missed our marks, but beat predicting no change between like cases."}], "members": [{"member": "Mo: a vacancy of S, with monolayer MoS₂", "note": "Bare: In r²SCAN charge −1 lies 0.12 eV lower, by its relaxation alone, once the defect has moved to a site nearby, which isn't counted here. With the passivant: In r²SCAN charge −3 lies 1.51 eV lower, by its relaxation alone, once the defect has moved to a site nearby, which isn't counted here.", "HSE06": 1.66, "HISS": 1.53, "TASK": 1.62, "r²SCAN": 1.46}, {"member": "W: a vacancy of S, with monolayer WS₂", "note": "With the passivant: In r²SCAN charge −2 lies 1.49 eV lower, by its relaxation alone, once the defect has moved to a site nearby, which isn't counted here. With the passivant: In r²SCAN charge −3 lies 1.80 eV lower, by its relaxation alone, once the defect has moved to a site nearby, which isn't counted here.", "HSE06": 1.63, "HISS": 1.58, "TASK": 1.63, "r²SCAN": 1.44}], "agreement": {"margin": 0.05, "HISS against HSE06": {"on_each_member's_sign": {"agree": 2, "disagree": 0}, "on_each_pair's_order": {"agree": 0, "disagree": 0, "too_close_to_tell": 1}, "mean_difference": -0.09, "mean_absolute_difference_as_percent_of_the_mean_size": 5.5, "mean_absolute_difference_in_changes_between_members_as_percent_of_their_mean_size": null}, "TASK against HSE06": {"on_each_member's_sign": {"agree": 2, "disagree": 0}, "on_each_pair's_order": {"agree": 0, "disagree": 0, "too_close_to_tell": 1}, "mean_difference": -0.02, "mean_absolute_difference_as_percent_of_the_mean_size": 1.2, "mean_absolute_difference_in_changes_between_members_as_percent_of_their_mean_size": null}, "r²SCAN against HSE06": {"on_each_member's_sign": {"agree": 2, "disagree": 0}, "on_each_pair's_order": {"agree": 0, "disagree": 0, "too_close_to_tell": 1}, "mean_difference": -0.195, "mean_absolute_difference_as_percent_of_the_mean_size": 11.9, "mean_absolute_difference_in_changes_between_members_as_percent_of_their_mean_size": null}}}, {"quantity": "the level 0/−1 with the passivant, in eV over the valence edge of the material that each member names", "methods_and_checks": [{"for": ["Mo: a vacancy of S, with monolayer MoS₂"], "about": "Plane-wave PAW DFT, with waves that fade out about a cutoff of 510 eV and end at 561, the one k-point (¼, ¼, ¼) and 0.01 eV of Gaussian smearing. The meta-GGA r²SCAN and the screened hybrid HSE06 each relaxed all the atoms, at a fixed lattice. In this stack r²SCAN has rVV10 and HSE06 has D3(BJ), and the others have no dispersion. In the model that corrects for periodic images, the sheet has its bulk crystal's permittivities over one layer's spacing, and a further 0.6 Å of vacuum, with smoothed edges, parts it from the insulator on each side. That width was fitted to the far atoms' potentials in 58 charged states of such stacks with glasses, and in five with h-BN. The learned potential PET-MAD proposed the forms. Each defect is in its lowest held charge, and a group such as OH is whole unless a note says otherwise. A layer's band edges are calculated apart, in the same functional on a k-mesh, and lined up by the potential at its inner atoms. They are the bulk material's, and lack a thin layer's confinement, though a monolayer's are those of the lone sheet. A crystal's have r²SCAN's shift from spin–orbit coupling, which nothing else has, and a glass's lie in the tails of its bands. Against 10 measured activation energies of H₂'s reaction with dangling bonds and of the H's loss, with zero-point terms, HSE06 was 0.35 eV off on average (16% of their size). That missed our marks, but beat predicting no change between like cases. The others' mean misses were: HISS 0.36 eV (17%), r²SCAN 0.39 eV (18%). At the Si and Ge of a channel, its barriers counted from H₂ in the gas were on average 0.33 eV too low (21%), and its energies to free an H atom 0.48 eV too high (18%). Some of the measured barriers count from H₂ dissolved in the oxide, which could move that first error by 0.1 eV (6%) either way. Those are all in Si, SiGe, SiC or SiO₂, and no other material's, passivant's or step's energy was checked. r²SCAN's anharmonic X–H stretches were on average 2.6% from 12 measured ones, some of them on free surfaces. That failed our check, as it did no better between like cases than predicting no change. Against 10 measured levels of dangling bonds at Si and SiC under SiO₂, HSE06 was 0.58 eV off on average (28% of the gap). That failed our check, as it did no better between like cases than predicting no change. On Si its +1/0 levels were on average 0.31 eV too low (28%), and its 0/−1 levels 0.13 eV too high (12%). On SiC those of a C adatom over a second-layer C, which may not be the measured centre, were 2.01 eV too high (62%). Against 46 measured levels of main-group defects in bulk crystals, placed in the middle of such stacks' channels, HSE06 gave a value for 43, and was 0.13 eV off on average (7% of the gap). That missed our marks, but beat predicting no change between like cases. Against 24 measured levels of transition metals placed likewise, HSE06 was 0.18 eV off on average (13% of the gap). That passed our check. Against 9 measured levels in insulators, which are less surely assigned, HSE06 gave a value for 7, and was 0.54 eV off on average (8% of the insulator's calculated gap), mostly too low. That missed our marks, but beat predicting no change between like cases. Against 36 measured valence offsets at insulators, HSE06 was 0.73 eV off on average (36% of their size), mostly too low. That missed our marks, but beat predicting no change between like cases. HSE06's isotropic hyperfine couplings were a median of 22% from 9 measured ones. That missed our marks, but beat predicting no change between like cases."}, {"for": ["W: a vacancy of S, with monolayer WS₂"], "about": "Plane-wave PAW DFT, with waves that fade out about a cutoff of 510 eV and end at 561, the one k-point (¼, ¼, ¼) and 0.01 eV of Gaussian smearing. The meta-GGA r²SCAN and the screened hybrid HSE06 each relaxed all the atoms, at a fixed lattice. In this stack r²SCAN has rVV10 and HSE06 has D3(BJ), and the others have no dispersion. In the model that corrects for periodic images, the sheet has its bulk crystal's permittivities over one layer's spacing, and a further 0.6 Å of vacuum, with smoothed edges, parts it from the insulator on each side. That width was fitted to the far atoms' potentials in 58 charged states of such stacks with glasses, and in five with h-BN. The learned potential PET-MAD proposed the forms. Each defect is in its lowest held charge, and a group such as OH is whole unless a note says otherwise. A layer's band edges are calculated apart, in the same functional on a k-mesh, and lined up by the potential at its inner atoms. They are the bulk material's, and lack a thin layer's confinement, though a monolayer's are those of the lone sheet. A crystal's have r²SCAN's shift from spin–orbit coupling, which nothing else has, and a glass's lie in the tails of its bands. Against 10 measured activation energies of H₂'s reaction with dangling bonds and of the H's loss, with zero-point terms, HSE06 was 0.35 eV off on average (16% of their size). That missed our marks, but beat predicting no change between like cases. The others' mean misses were: HISS 0.36 eV (17%), r²SCAN 0.39 eV (18%). At the Si and Ge of a channel, its barriers counted from H₂ in the gas were on average 0.33 eV too low (21%), and its energies to free an H atom 0.48 eV too high (18%). Some of the measured barriers count from H₂ dissolved in the oxide, which could move that first error by 0.1 eV (6%) either way. Those are all in Si, SiGe, SiC or SiO₂, and no other material's, passivant's or step's energy was checked. r²SCAN's anharmonic X–H stretches were on average 2.6% from 12 measured ones, some of them on free surfaces. That failed our check, as it did no better between like cases than predicting no change. Against 10 measured levels of dangling bonds at Si and SiC under SiO₂, HSE06 was 0.58 eV off on average (28% of the gap). That failed our check, as it did no better between like cases than predicting no change. On Si its +1/0 levels were on average 0.31 eV too low (28%), and its 0/−1 levels 0.13 eV too high (12%). On SiC those of a C adatom over a second-layer C, which may not be the measured centre, were 2.01 eV too high (62%). Against 46 measured levels of main-group defects in bulk crystals, placed in the middle of such stacks' channels, HSE06 gave a value for 43, and was 0.13 eV off on average (7% of the gap). That missed our marks, but beat predicting no change between like cases. Against 24 measured levels of transition metals placed likewise, HSE06 was 0.18 eV off on average (13% of the gap). That passed our check. Against 9 measured levels in insulators, which are less surely assigned, HSE06 gave a value for 7, and was 0.54 eV off on average (8% of the insulator's calculated gap), mostly too low. That missed our marks, but beat predicting no change between like cases. Against 36 measured valence offsets at insulators, HSE06 was 0.73 eV off on average (36% of their size), mostly too low. That missed our marks, but beat predicting no change between like cases. HSE06's isotropic hyperfine couplings were a median of 22% from 9 measured ones. That missed our marks, but beat predicting no change between like cases."}], "members": [{"member": "Mo: a vacancy of S, with monolayer MoS₂", "note": "Bare: In r²SCAN charge −1 lies 0.12 eV lower, by its relaxation alone, once the defect has moved to a site nearby, which isn't counted here. With the passivant: In r²SCAN charge −3 lies 1.51 eV lower, by its relaxation alone, once the defect has moved to a site nearby, which isn't counted here.", "HSE06": 2.06, "HISS": 1.87, "TASK": 2.05, "r²SCAN": 1.86}, {"member": "W: a vacancy of S, with monolayer WS₂", "note": "With the passivant: In r²SCAN charge −2 lies 1.49 eV lower, by its relaxation alone, once the defect has moved to a site nearby, which isn't counted here. With the passivant: In r²SCAN charge −3 lies 1.80 eV lower, by its relaxation alone, once the defect has moved to a site nearby, which isn't counted here.", "HSE06": 2.04, "HISS": 2.2, "TASK": 2.08, "r²SCAN": 1.72}], "agreement": {"margin": 0.05, "HISS against HSE06": {"on_each_member's_sign": {"agree": 2, "disagree": 0}, "on_each_pair's_order": {"agree": 0, "disagree": 0, "too_close_to_tell": 1}, "mean_difference": -0.015, "mean_absolute_difference_as_percent_of_the_mean_size": 8.5, "mean_absolute_difference_in_changes_between_members_as_percent_of_their_mean_size": null}, "TASK against HSE06": {"on_each_member's_sign": {"agree": 2, "disagree": 0}, "on_each_pair's_order": {"agree": 0, "disagree": 0, "too_close_to_tell": 1}, "mean_difference": 0.015, "mean_absolute_difference_as_percent_of_the_mean_size": 1.2, "mean_absolute_difference_in_changes_between_members_as_percent_of_their_mean_size": null}, "r²SCAN against HSE06": {"on_each_member's_sign": {"agree": 2, "disagree": 0}, "on_each_pair's_order": {"agree": 0, "disagree": 0, "too_close_to_tell": 1}, "mean_difference": -0.26, "mean_absolute_difference_as_percent_of_the_mean_size": 12.7, "mean_absolute_difference_in_changes_between_members_as_percent_of_their_mean_size": null}}}, {"quantity": "the level −1/−2 with the passivant, in eV over the valence edge of the material that each member names", "methods_and_checks": [{"for": ["Mo: a vacancy of S, with monolayer MoS₂"], "about": "Plane-wave PAW DFT, with waves that fade out about a cutoff of 510 eV and end at 561, the one k-point (¼, ¼, ¼) and 0.01 eV of Gaussian smearing. The meta-GGA r²SCAN and the screened hybrid HSE06 each relaxed all the atoms, at a fixed lattice. In this stack r²SCAN has rVV10 and HSE06 has D3(BJ), and the others have no dispersion. In the model that corrects for periodic images, the sheet has its bulk crystal's permittivities over one layer's spacing, and a further 0.6 Å of vacuum, with smoothed edges, parts it from the insulator on each side. That width was fitted to the far atoms' potentials in 58 charged states of such stacks with glasses, and in five with h-BN. The learned potential PET-MAD proposed the forms. Each defect is in its lowest held charge, and a group such as OH is whole unless a note says otherwise. A layer's band edges are calculated apart, in the same functional on a k-mesh, and lined up by the potential at its inner atoms. They are the bulk material's, and lack a thin layer's confinement, though a monolayer's are those of the lone sheet. A crystal's have r²SCAN's shift from spin–orbit coupling, which nothing else has, and a glass's lie in the tails of its bands. Against 10 measured activation energies of H₂'s reaction with dangling bonds and of the H's loss, with zero-point terms, HSE06 was 0.35 eV off on average (16% of their size). That missed our marks, but beat predicting no change between like cases. The others' mean misses were: HISS 0.36 eV (17%), r²SCAN 0.39 eV (18%). At the Si and Ge of a channel, its barriers counted from H₂ in the gas were on average 0.33 eV too low (21%), and its energies to free an H atom 0.48 eV too high (18%). Some of the measured barriers count from H₂ dissolved in the oxide, which could move that first error by 0.1 eV (6%) either way. Those are all in Si, SiGe, SiC or SiO₂, and no other material's, passivant's or step's energy was checked. r²SCAN's anharmonic X–H stretches were on average 2.6% from 12 measured ones, some of them on free surfaces. That failed our check, as it did no better between like cases than predicting no change. Against 10 measured levels of dangling bonds at Si and SiC under SiO₂, HSE06 was 0.58 eV off on average (28% of the gap). That failed our check, as it did no better between like cases than predicting no change. On Si its +1/0 levels were on average 0.31 eV too low (28%), and its 0/−1 levels 0.13 eV too high (12%). On SiC those of a C adatom over a second-layer C, which may not be the measured centre, were 2.01 eV too high (62%). Against 46 measured levels of main-group defects in bulk crystals, placed in the middle of such stacks' channels, HSE06 gave a value for 43, and was 0.13 eV off on average (7% of the gap). That missed our marks, but beat predicting no change between like cases. Against 24 measured levels of transition metals placed likewise, HSE06 was 0.18 eV off on average (13% of the gap). That passed our check. Against 9 measured levels in insulators, which are less surely assigned, HSE06 gave a value for 7, and was 0.54 eV off on average (8% of the insulator's calculated gap), mostly too low. That missed our marks, but beat predicting no change between like cases. Against 36 measured valence offsets at insulators, HSE06 was 0.73 eV off on average (36% of their size), mostly too low. That missed our marks, but beat predicting no change between like cases. HSE06's isotropic hyperfine couplings were a median of 22% from 9 measured ones. That missed our marks, but beat predicting no change between like cases."}, {"for": ["W: a vacancy of S, with monolayer WS₂"], "about": "Plane-wave PAW DFT, with waves that fade out about a cutoff of 510 eV and end at 561, the one k-point (¼, ¼, ¼) and 0.01 eV of Gaussian smearing. The meta-GGA r²SCAN and the screened hybrid HSE06 each relaxed all the atoms, at a fixed lattice. In this stack r²SCAN has rVV10 and HSE06 has D3(BJ), and the others have no dispersion. In the model that corrects for periodic images, the sheet has its bulk crystal's permittivities over one layer's spacing, and a further 0.6 Å of vacuum, with smoothed edges, parts it from the insulator on each side. That width was fitted to the far atoms' potentials in 58 charged states of such stacks with glasses, and in five with h-BN. The learned potential PET-MAD proposed the forms. Each defect is in its lowest held charge, and a group such as OH is whole unless a note says otherwise. A layer's band edges are calculated apart, in the same functional on a k-mesh, and lined up by the potential at its inner atoms. They are the bulk material's, and lack a thin layer's confinement, though a monolayer's are those of the lone sheet. A crystal's have r²SCAN's shift from spin–orbit coupling, which nothing else has, and a glass's lie in the tails of its bands. Against 10 measured activation energies of H₂'s reaction with dangling bonds and of the H's loss, with zero-point terms, HSE06 was 0.35 eV off on average (16% of their size). That missed our marks, but beat predicting no change between like cases. The others' mean misses were: HISS 0.36 eV (17%), r²SCAN 0.39 eV (18%). At the Si and Ge of a channel, its barriers counted from H₂ in the gas were on average 0.33 eV too low (21%), and its energies to free an H atom 0.48 eV too high (18%). Some of the measured barriers count from H₂ dissolved in the oxide, which could move that first error by 0.1 eV (6%) either way. Those are all in Si, SiGe, SiC or SiO₂, and no other material's, passivant's or step's energy was checked. r²SCAN's anharmonic X–H stretches were on average 2.6% from 12 measured ones, some of them on free surfaces. That failed our check, as it did no better between like cases than predicting no change. Against 10 measured levels of dangling bonds at Si and SiC under SiO₂, HSE06 was 0.58 eV off on average (28% of the gap). That failed our check, as it did no better between like cases than predicting no change. On Si its +1/0 levels were on average 0.31 eV too low (28%), and its 0/−1 levels 0.13 eV too high (12%). On SiC those of a C adatom over a second-layer C, which may not be the measured centre, were 2.01 eV too high (62%). Against 46 measured levels of main-group defects in bulk crystals, placed in the middle of such stacks' channels, HSE06 gave a value for 43, and was 0.13 eV off on average (7% of the gap). That missed our marks, but beat predicting no change between like cases. Against 24 measured levels of transition metals placed likewise, HSE06 was 0.18 eV off on average (13% of the gap). That passed our check. Against 9 measured levels in insulators, which are less surely assigned, HSE06 gave a value for 7, and was 0.54 eV off on average (8% of the insulator's calculated gap), mostly too low. That missed our marks, but beat predicting no change between like cases. Against 36 measured valence offsets at insulators, HSE06 was 0.73 eV off on average (36% of their size), mostly too low. That missed our marks, but beat predicting no change between like cases. HSE06's isotropic hyperfine couplings were a median of 22% from 9 measured ones. That missed our marks, but beat predicting no change between like cases."}], "members": [{"member": "Mo: a vacancy of S, with monolayer MoS₂", "note": "Bare: In r²SCAN charge −1 lies 0.12 eV lower, by its relaxation alone, once the defect has moved to a site nearby, which isn't counted here. With the passivant: In r²SCAN charge −3 lies 1.51 eV lower, by its relaxation alone, once the defect has moved to a site nearby, which isn't counted here.", "HSE06": 2.51, "HISS": 2.53, "TASK": 2.35, "r²SCAN": 2.13}, {"member": "W: a vacancy of S, with monolayer WS₂", "note": "With the passivant: In r²SCAN charge −2 lies 1.49 eV lower, by its relaxation alone, once the defect has moved to a site nearby, which isn't counted here. With the passivant: In r²SCAN charge −3 lies 1.80 eV lower, by its relaxation alone, once the defect has moved to a site nearby, which isn't counted here.", "HSE06": 2.34, "HISS": 2.41, "TASK": 2.17, "r²SCAN": 2.0}], "agreement": {"margin": 0.05, "HISS against HSE06": {"on_each_member's_sign": {"agree": 2, "disagree": 0}, "on_each_pair's_order": {"agree": 1, "disagree": 0}, "mean_difference": 0.045, "mean_absolute_difference_as_percent_of_the_mean_size": 1.9, "mean_absolute_difference_in_changes_between_members_as_percent_of_their_mean_size": 29.4}, "TASK against HSE06": {"on_each_member's_sign": {"agree": 2, "disagree": 0}, "on_each_pair's_order": {"agree": 1, "disagree": 0}, "mean_difference": -0.165, "mean_absolute_difference_as_percent_of_the_mean_size": 6.8, "mean_absolute_difference_in_changes_between_members_as_percent_of_their_mean_size": 5.9}, "r²SCAN against HSE06": {"on_each_member's_sign": {"agree": 2, "disagree": 0}, "on_each_pair's_order": {"agree": 1, "disagree": 0}, "mean_difference": -0.36, "mean_absolute_difference_as_percent_of_the_mean_size": 14.8, "mean_absolute_difference_in_changes_between_members_as_percent_of_their_mean_size": 23.5}}}]}